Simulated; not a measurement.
{"step": "ZrCpCl3* + Al(CH3)3* → Al(CH3)3Cl* + ZrCpCl2*", "abbreviations": {"Cp": "cyclopentadienyl, C5H5"}, "face": "D0₂₃-ZrAl₃(110)", "about": "Part of a network of reactions for the thermal atomic layer deposition of ZrAl3 on itself. The slab was cut from the crystal at rev-vdW-DF2's lattice (a = 4.007, c = 17.296 Å), and is 8.6 Å thick, with its lowest 57% of atoms held and Al outermost. In rev-vdW-DF2 it had the lowest surface energy of 26 endings of 5 low-index faces that aren't polar, each in its smallest cell, at chemical potentials midway between those of the film's equilibria with its two neighbouring solids. In rev-vdW-DF2's tests of this slab with Cl, CO and an adatom, a finer k-mesh than the energies' moved an energy of adsorption by up to 0.03 eV (1.9%), a wider cell (where the site was the same) by 0.01 eV (0.7%), and more held layers by 0.05 eV (3.6%), where the percentages are of those energies' mean size. The film is taken to be this form of the crystal, though it may grow in another, or be amorphous.", "method": "Plane-wave PAW DFT in our DFT code. rev-vdW-DF2 made the structures and vibrations, from starts that learned potentials proposed, and r²SCAN+rVV10, optB88-vdW and RPBE are single points on those structures. optB88-vdW is close kin to rev-vdW-DF2, so their agreement shows little, and RPBE has no dispersion, so it binds large fragments too weakly. A star marks what is adsorbed. Each fragment is alone in its cell on a clean face, where a film that grows is crowded and rough. Energies are electronic, with no zero-point energy unless they say so. The slab is Al110Zr30, with its lowest 80 atoms held, in a cell of 2.45 nm² by 27.5 Å, with a dipole correction. Its k-mesh is 2×2 shifted for structures and 2×2 shifted for energies, which are extrapolated from a Gaussian smearing of 0.2 eV. Each energy had a search for lower electronic states. rev-vdW-DF2's also tested for a magnet, and the other methods have spin only where it found one. Wavenumbers are with the slab held still, so by the reduced mass the stretch of a bond to one of its atoms is too low, by up to about half where that atom is much the lighter. Reactants and products are each at their lowest found, and apart, from runs that aren't among those timed here. For a metal complex that any cycle doses, a whole silane, H2, O2, O3 and N2O, that is only among the forms in which it lands from the gas. Atoms count as bonded within 1.22 times the sum of their covalent radii plus 0.1 Å, and hollows of different stacking aren't told apart.", "search": "The learned potential PET-MAD began 36 scans and 80 guesses with the bonds half made, and refined the lowest, which it also tried at 24 other places. Another learned potential climbed from 32 copies of the lowest tops. DFT tried 3 of the lowest paths, and a lower one may exist. Moves between sites and conformers are taken to be faster than the step. One calculator jumped between all these structures, which is the likely cause of any warning on its trajectory's energy.", "known_errors": ["Against 15 barriers of small molecules on Ru, Rh, Ir and NiAl, derived from measurements (three are those of functionals that match molecular beams, one of them RPBE), the mean absolute error was 0.41 eV (46% of the mean size) in rev-vdW-DF2, 0.50 (55%) in r²SCAN+rVV10, 0.35 (39%) in optB88-vdW and 0.16 (18%) in RPBE. On average rev-vdW-DF2 put the 7 from the gas 0.56 eV (77%) too low, the 5 splittings on the surface 0.29 eV (31%) too low and the 3 recombinations 0.28 eV (22%) too high. In rev-vdW-DF2, 29 differences between them of over 0.2 eV (0.87 on average) were 58% off, and 86% had the right sign. So rev-vdW-DF2 missed our pass mark (0.2 eV and 25%, with differences under 50% off and 85% right in sign). RPBE met it. Trends between faces are barely tested. No measured case had a halogen, a precursor or a large ligand, or was on Mo or a silicide.", "In all 26 whole reactions that were checked against tabulated enthalpies (of metal halides, carbonyls and RuO₄), all four methods put the way from the gaseous precursor to the film too far uphill, by a mean 1.6 to 1.9 eV a molecule (47% to 57% of the mean size). Their spread doesn't show this error, and how it's shared among the steps is unknown.", "A random 162 steps were searched again on PET-MAD alone, about three times as hard and from another seed. In rev-vdW-DF2 its top was over 0.1 eV lower (about 14% of a typical barrier) in 24, and that much higher in 11. Only 10 of the lower ones were converged saddles that lead to the products, and those were at most 0.5 eV lower.", "As a test of the program alone, VASP made r²SCAN+rVV10 single points on the same structures for 1099 steps of smaller fragments without spin. Its barriers differed from our DFT code's by a mean 0.004 eV (0.6% of their mean size), and by at most 0.03."], "outcome": "On the lowest proposed path DFT couldn't converge this step's saddle, so the barrier is only an estimate, which may be too high or too low. The top is no stationary point: DFT relaxed it with its reacting coordinates held where PET-MAD's path was highest, and with springs on any other bond within the adsorbate that was about to part. ", "reaction_energy_eV": {"rev-vdW-DF2": 0.19, "r²SCAN+rVV10": 0.31, "optB88-vdW": 0.08, "RPBE": -0.24, "range": "0.55 eV, 268% of their mean size (0.23 eV without RPBE)", "signs": "differ, but only by RPBE's"}, "in_rev-vdW-DF2": {"apart": {"ZrCpCl3*": "Zr to 4 Al and 1 Zr; Cl to 1 Al (×3)", "Al(CH3)3*": "Al to 2 Al and 1 Zr; C to 1 Al (×2)", "Al(CH3)3Cl*": "C to 1 Al; Cl to 1 Al", "ZrCpCl2*": "Zr to 5 Al; Cl to 1 Al (×2)"}, "at_the_top": {"bonds_to_the_slab_Å": {"Zr1–Al(s)": [3.02, 3.06, 3.47], "Zr1–Zr(s)": [3.36], "Cl12–Al(s)": [2.4], "Cl13–Al(s)": [2.31], "Cl14–Al(s)": [2.34], "Al15–Al(s)": [2.66], "Al15–Zr(s)": [3.27], "C20–Al(s)": [2.08]}, "own_bonds_Å": {"Zr1–C2": 2.53, "Zr1–C4": 2.51, "C2–C4": 1.42, "Zr1–C6": 2.51, "C4–C6": 1.43, "Zr1–C8": 2.53, "C6–C8": 1.42, "Zr1–C10": 2.53, "C2–C10": 1.42, "C8–C10": 1.42, "Zr1–Cl12": 2.57, "Zr1–Cl14": 2.58, "Al15–C16": 2.0, "Al15–C20": 2.42, "Al15–C24": 2.0}, "bader_charge_e": -1.81, "bader_charges_e": {"Zr1": 1.62, "C2": -0.14, "C4": -0.2, "C6": -0.17, "C8": -0.12, "C10": -0.14, "Cl12": -0.77, "Cl13": -0.83, "Cl14": -0.78, "Al15": 1.7, "C16": -0.69, "C20": -0.82, "C24": -0.69}, "work_function_eV": {"clean": 4.21, "with_it": 4.08}, "d_band_centre_of_the_bonded_atoms_when_clean_eV": 1.24, "largest_move_of_a_slab_atom_Å": 0.18, "structure_Å": "Zr1 0.00 0.00 1.80; C2 -1.22 -1.37 3.54; H3 -2.30 -1.32 3.59; C4 -0.47 -2.28 2.74; H5 -0.88 -3.13 2.19; C6 0.92 -2.02 2.97; H7 1.76 -2.55 2.53; C8 1.01 -0.97 3.91; H9 1.93 -0.54 4.30; C10 -0.30 -0.55 4.25; H11 -0.57 0.26 4.93; Cl12 -0.88 2.33 2.45; Cl13 -3.55 0.17 1.92; Cl14 2.28 1.16 2.15; Al15 -5.93 -1.72 1.75; C16 -6.86 -0.18 2.61; H17 -7.85 0.01 2.16; H18 -7.03 -0.44 3.67; H19 -6.31 0.77 2.60; C20 -7.93 -3.01 2.19; H21 -7.20 -3.10 3.01; H22 -8.40 -4.01 2.17; H23 -8.70 -2.29 2.52; C24 -4.68 -2.85 2.82; H25 -5.01 -3.90 2.93; H26 -3.67 -2.87 2.40; H27 -4.61 -2.43 3.85; Zr(s) -0.53 0.53 -1.47; Al(s) -0.70 2.96 0.14; Al(s) 1.76 1.66 -0.08; Al(s) -0.51 -2.13 -0.28; Al(s) -2.98 -0.61 -0.17; Zr(s) -5.35 -1.83 -1.47; Al(s) -7.64 -2.97 0.13"}}, "notes": ["Whatever has over nine atoms other than H is in a wider cell than the rest. Each energy is taken against its own cell's clean slab."], "run_times": ["a search for a fragment's poses with the learned potential PET-MAD (154 atoms): 2,607 s on 16 vCPUs (Intel Xeon).", "a search for a step's saddles with the learned potential PET-MAD (167 atoms): 8,543 s on 16 vCPUs (Intel Xeon).", "rev-vdW-DF2 search for a saddle and its ends in our DFT code, with the learned potential PET-MAD choosing the steps (167 atoms): 4,395 s on 16 vCPUs (Intel Xeon).", "rev-vdW-DF2 relaxation of a slab in our DFT code (140 atoms): 65 s on 16 vCPUs (AMD EPYC).", "rev-vdW-DF2 single point on a slab in our DFT code, with a search for lower electronic states, 3 runs (140 to 167 atoms): 54 to 551 s each on 16 vCPUs (AMD EPYC, Intel Xeon).", "r²SCAN+rVV10 single point on a slab in our DFT code, with a search for lower electronic states, 2 runs (140 to 167 atoms): 168 to 318 s each on 16 vCPUs (AMD EPYC, Intel Xeon).", "optB88-vdW single point on a slab in our DFT code, with a search for lower electronic states, 2 runs (140 to 167 atoms): 87 to 97 s each on 16 vCPUs (Intel Xeon).", "RPBE single point on a slab in our DFT code, with a search for lower electronic states, 2 runs (140 to 167 atoms): 33 to 165 s each on 16 vCPUs (AMD EPYC, Intel Xeon).", "searches for saddles and their ends with a learned potential, and not DFT (167 atoms): 27 s on one shared H100.", "rev-vdW-DF2 force constants of an adsorbate by finite differences in our DFT code, 5 runs (167 atoms): 905 to 2,385 s each on 16 vCPUs (AMD EPYC, Intel Xeon)."]}